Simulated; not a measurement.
{"formula": "Al2VS4", "space_group": "C2/m", "property": "band gap and magnetic moments under pressure", "method": {"name": "r²SCAN, from cells of slightly less and more volume with the shape and atoms relaxed, at 0 K", "program": "dft", "known_error": "In our tests of r²SCAN on nine mostly stiff crystals without moments, the gap's dE/d ln V was on average 1.0 eV from the measured one and its dE/dP 7 meV per GPa, though a soft crystal's error per GPa can be many times that, and those tests say nothing of a magnet's slopes."}, "notes": ["The remaining notes are on the crystal's structure and ground state.", "r²SCAN can choose the wrong magnetic order, or give one to a crystal that really has none."], "caution": "Some of these results are doubtful; see the notes after them.", "structure": {"cell": {"a": 12.781, "b": 3.494, "c": 6.019, "beta": 116.02}, "sites": [["Al", "4i", 0.2664, 0, 0.2846], ["V", "2a", 0, 0, 0], ["S", "4i", 0.1273, 0, 0.4543], ["S", "4i", 0.3604, 0, 0.0177]], "relaxed_in": "r²SCAN", "starting_structure": "a calculated one from the Alexandria database"}, "values": {"gap_slope_with_pressure_meV_per_GPa": -24.9, "gap_slope_with_log_volume_eV": 2.04, "least_direct_gap_slope_with_log_volume_eV": 0.13, "log_moment_slope_with_log_volume": 0.31, "hydrostatic_bulk_modulus_GPa": 81.8}, "ground_state": {"method": "r²SCAN", "program": "dft", "energy_above_hull_meV_per_atom": 20, "band_gap_eV": 1.66, "magnetic_order": "antiferromagnetic"}, "notes_on_the_results": {"notes": ["With 2% less and more volume (steps of 0.02 in ln V), and the shape and atoms relaxed, in the same magnetic order, the pressure changes by +1.70 and −1.57 GPa, which is a bulk modulus of 81.8 GPa. Each 1% of volume changes a by 0.42%, b by 0.31% and c by 0.23%, and the angles too.", "The r²SCAN gap changes by −42 meV when squeezed and by +39 meV when stretched, so dE/d ln V is 2.04 eV and dE/dP is −24.9 meV per GPa.", "The least direct gap changes by −2 meV when squeezed and by +3 meV when stretched, so its dE/d ln V is 0.13 eV and its dE/dP is −1.6 meV per GPa.", "The integral of the spin density's size, which is 0.43 μB per atom, changes by −0.63% when squeezed and by +0.60% when stretched, so d ln m/d ln V is 0.31.", "A slope of under 1 eV in the volume is within the method's error, so even its sign is unsure.", "The remaining notes are on the crystal's structure and ground state.", "Without a U, the gap in r²SCAN of a compound with moments on an open d shell can be several times too narrow."]}, "run_times": {"this_property": ["r²SCAN relaxation in a fixed cell, 9 runs (14 atoms, 180 k-points, spin-polarised): from 10 s (1 step) to 50 s (5 steps) on 16 vCPUs, summing to 4.8 min.", "r²SCAN single point with band energies, 3 runs (14 atoms, 180 k-points, spin-polarised): from 16 s (bands at 98 k-points) to 32 s (bands at 97 k-points) on 16 vCPUs (Intel Xeon), summing to 66 s.", "Together these used 95 vCPU-minutes."]}}